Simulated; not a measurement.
{"formula": "NiRuAs", "space_group": "P2_1/m", "property": "relaxed structure and formation energy", "method": {"name": "r²SCAN", "program": "dft", "known_error": "On compounds other than oxides and halides in our tests, it missed measured formation enthalpies by 0.06 eV per atom and volumes by 1.6% on average. Its competing phases and elements may have used any of our builds. Put on one zero, their energies agreed within 0.13 meV per atom in nine of ten, but about one magnetic run in fifty ended in another state."}, "notes": ["A learned potential took the relaxation's first steps, and DFT finished it. No distortion of lower symmetry was looked for, except any that an order of spins or orbitals brings, so the crystal may be unstable against one.", "The hull is built from a list of measured and predicted phases of these elements, in the same method. Most of those were relaxed by a learned potential and then loosely by DFT, which in a few left the potential's cell as it was.", "In our tests the cohesive energies of 22 transition metals missed by 0.4 eV per atom on average, and a compound carries its elements' errors in proportion.", "The states at the Fermi level are averaged over about 0.1 eV.", "A label such as Ni1 counts that element's sites, in the structure's order."], "values": {"formation_energy_eV_per_atom": -0.176, "energy_above_hull_meV_per_atom": 64, "cohesive_energy_eV_per_atom": 4.78, "band_gap_eV": 0.0, "states_at_fermi_level_per_eV_per_atom": 0.53, "unenhanced_sommerfeld_coefficient_mJ_per_K2_per_mol_of_atoms": 1.24, "density_g_per_cm3": 10.07, "volume_Å3_per_atom": 12.9, "magnetic_order": "none", "dimensions_of_bonding": 3, "is_polar": false, "nearest_neighbours_Å": {"Ni–As": 2.26, "Ru–As": 2.39}, "neighbours": {"Ni1": "4 As (1 at 2.29, 1 at 2.30 and 2 at 2.38 Å), 3 Ni (1 at 2.52 and 2 at 2.58 Å) and 5 Ru (4 at 2.80 and 1 at 2.82 Å) [NiAs₄ tetrahedron, angles 98 to 115°]", "Ni2": "4 As (1 at 2.27, 1 at 2.32 and 2 at 2.39 Å), 1 Ni at 2.52 Å and 6 Ru (2 at 2.75, 2 at 2.76 and 2 at 2.83 Å) [NiAs₄ tetrahedron, angles 98 to 115°]", "Ni3": "4 As (1 at 2.26, 1 at 2.34 and 2 at 2.37 Å), 2 Ni at 2.65 Å and 6 Ru (1 at 2.77, 4 at 2.83 and 1 at 2.88 Å) [NiAs₄ tetrahedron, angles 96 to 117°]", "Ru1": "5 As (1 at 2.39, 2 at 2.51 and 2 at 2.73 Å), 5 Ni (2 at 2.76, 2 at 2.80 and 1 at 2.82 Å) and 2 Ru at 2.99 and 3.05 Å", "Ru2": "5 As (1 at 2.47, 2 at 2.54 and 2 at 2.67 Å), 5 Ni (2 at 2.75, 2 at 2.83 and 1 at 2.88 Å) and 5 Ru (2 at 3.05, 2 at 3.14 and 1 at 3.22 Å) [1 more As at 3.51 Å]", "Ru3": "5 As (1 at 2.45, 2 at 2.57 and 2 at 2.64 Å), 7 Ni (1 at 2.77, 2 at 2.80 and 4 at 2.83 Å) and 2 Ru at 2.99 and 3.05 Å", "As1": "4 Ni (1 at 2.32, 1 at 2.34 and 2 at 2.37 Å) and 5 Ru (1 at 2.47, 2 at 2.54 and 2 at 2.64 Å)", "As2": "3 Ni (1 at 2.26, 1 at 2.27 and 1 at 2.30 Å) and 6 Ru (2 at 2.51, 2 at 2.57 and 2 at 2.67 Å) [AsNi₃Ru₆ tricapped trigonal prism]", "As3": "5 Ni (1 at 2.29, 2 at 2.38 and 2 at 2.39 Å) and 4 Ru (1 at 2.39, 1 at 2.45 and 2 at 2.73 Å)"}, "lowest_mixture_of_other_formulas": [{"formula": "Ni11As8", "space_group": "P4_12_12", "share_of_atoms": 0.576, "formation_energy_eV_per_atom": -0.309, "structure_is_from": "the Materials Project"}, {"formula": "Ru", "share_of_atoms": 0.288}, {"formula": "RuAs2", "space_group": "Pnnm", "share_of_atoms": 0.136, "formation_energy_eV_per_atom": -0.451, "structure_is_from": "the Materials Project"}], "energy_above_that_mixture_meV_per_atom": 64}, "structure": {"cell": {"a": 5.932, "b": 3.746, "c": 10.449, "beta": 90.7}, "sites": [["Ni", "2e", 0.0033, 0.25, 0.0849], ["Ni", "2e", 0.3716, 0.25, 0.2082], ["Ni", "2e", 0.8604, 0.25, 0.4573], ["Ru", "2e", 0.3474, 0.25, 0.9012], ["Ru", "2e", 0.4716, 0.25, 0.6192], ["Ru", "2e", 0.9585, 0.25, 0.7171], ["As", "2e", 0.2483, 0.25, 0.4183], ["As", "2e", 0.7491, 0.25, 0.2493], ["As", "2e", 0.7495, 0.25, 0.9178]], "relaxed_in": "r²SCAN", "before_relaxation": {"source": "a calculated one from the Alexandria database", "space_group": "P2_1/m", "cell": {"a": 5.988, "b": 3.784, "c": 10.545, "beta": 90.5}, "sites": [["Ni", "2e", 0.0027, 0.25, 0.0854], ["Ni", "2e", 0.3715, 0.25, 0.2071], ["Ni", "2e", 0.8592, 0.25, 0.4582], ["Ru", "2e", 0.3477, 0.25, 0.9024], ["Ru", "2e", 0.4686, 0.25, 0.6198], ["Ru", "2e", 0.9598, 0.25, 0.7171], ["As", "2e", 0.2485, 0.25, 0.4176], ["As", "2e", 0.7483, 0.25, 0.2496], ["As", "2e", 0.7496, 0.25, 0.9184]]}}, "notes_on_the_results": {"notes": ["Through its 4 As, Ni1 shares edges with 3 Ni and 5 Ru, and corners with 8 Ni (Ni–As–Ni 104 to 142°) and 8 Ru. Through its 4 As, Ni2 shares edges with 1 Ni and 7 Ru, and corners with 11 Ni (Ni–As–Ni 103 to 142°) and 5 Ru. Through its 4 As, Ni3 shares edges with 2 Ni and 6 Ru, and corners with 7 Ni (Ni–As–Ni 104 to 127°) and 9 Ru. Through its 5 As, Ru1 shares edges with 6 Ni and 6 Ru, and corners with 9 Ni and 7 Ru (Ru–As–Ru 117 to 141°). Through its 5 As, Ru2 shares edges with 5 Ni and 7 Ru, and corners with 8 Ni and 8 Ru (Ru–As–Ru 134 to 141°). Through its 5 As, Ru3 shares edges with 7 Ni and 5 Ru, and corners with 5 Ni and 11 Ru (Ru–As–Ru 117 to 141°).", "The formation energy is relative to ferromagnetic fcc Ni, hcp Ru and black As (not its usual form).", "Another structure of this formula, one built by analogy with a form of MnRuAs, in space group P-62m, lies 85 meV per atom above the crystal.", "No lower state came from starting with parallel or opposed spins."]}, "run_times": {"relaxation_and_ground_state": ["The learned potential PET-OMat, first guess at the structure, which DFT may not use (18 atoms): 10 s on 4 vCPUs (Intel Xeon).", "r²SCAN single point (18 atoms, 40 k-points, spin-polarised): 94 s on 4 vCPUs (Intel Xeon).", "r²SCAN single point, 13 runs: from 10 s (18 atoms, 144 k-points, light settings) to 2.2 min (36 atoms, 84 k-points, spin-polarised, light settings) on 16 vCPUs (Intel Xeon), summing to 11 min.", "r²SCAN relaxation (18 atoms, 160 k-points, 6 steps): 32 s on 16 vCPUs (Intel Xeon).", "r²SCAN single point with band energies (18 atoms, 192 k-points, bands at 272 k-points): 65 s on 16 vCPUs (Intel Xeon).", "Together these used 3.5 vCPU-hours."]}}